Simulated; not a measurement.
{"formula": "La2Rh4AlSi3", "space_group": "P-4m2", "property": "Bader charges", "method": {"name": "r²SCAN, with Bader's analysis of the density", "program": "our DFT code", "known_error": "In our tests on over 100 crystals, our DFT code's and VASP's mean charges of an element differed by 0.01 e in the median, and by about 0.3 e at most, in perchlorates, where our DFT code's match a calculation with all the electrons."}, "notes": ["Sites are numbered by element in the order of the structure's list, and are given only where an element's atoms differ by 0.05 e or more.", "A Bader charge is not an oxidation state: in a salt it's usually smaller, and in an alloy it also counts how the atoms share the space.", "Our own script averages the atoms' charges, and gives any maximum of the density on a bond between two like atoms of a non-metal or metalloid to those atoms.", "Electrons between the atoms, as in an electride, count as an atom's unless the density has a maximum there."], "structure": {"cell": {"a": 4.188, "c": 10.126}, "sites": [["La", "2g", 0, 0.5, 0.252], ["Rh", "1a", 0, 0, 0], ["Rh", "1b", 0.5, 0.5, 0], ["Rh", "2g", 0, 0.5, 0.6338], ["Al", "1c", 0.5, 0.5, 0.5], ["Si", "1d", 0, 0, 0.5], ["Si", "2g", 0, 0.5, 0.8771]], "relaxed_in": "r²SCAN", "starting_structure": "a calculated one from the Alexandria database"}, "values": {"mean_charges_e": {"La": 1.57, "Rh": -1.39, "Al": 1.7, "Si": 0.24}, "charges_of_unlike_sites_e": {"Rh1": -0.92, "Rh2": -0.93, "Rh3": -1.85, "Si1": 0.06, "Si2": 0.33}, "mean_basin_volumes_Å3": {"La": 20.1, "Rh": 21.6, "Al": 7.7, "Si": 14.5}}, "ground_state": {"method": "r²SCAN", "program": "our DFT code", "energy_above_hull_meV_per_atom": 45, "magnetic_order": "none"}, "run_times": {"this_property": ["Our DFT code, r²SCAN single point with Bader charges (10 atoms, 486 k-points): 48 s on 4 vCPUs (AMD EPYC)."]}}